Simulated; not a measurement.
{"formula": "MnCl2·2H2O", "space_group": "C2/m", "property": "magnetic ordering temperature, exchange couplings and magnons", "method": {"name": "r²SCAN+U+rVV10 (U = 1.7 eV on Mn) fit to collinear orders' energies, with a classical Monte Carlo", "program": "The DFT code and UppASD 6.0.2", "known_error": "On oxides and fluorides with a U it was mostly too low, and came within a quarter of the measured ordering temperature for 7 of 9 in our first test but only 1 of 11 in a second, where it gave 0.1 to 2 times the measured one, and it was far too high for a ferromagnetic iodide."}, "notes": ["These values belong to the calculated collinear order, which may well not be the real one, and another order would have others.", "The couplings are from the energies of collinear orders, with the relaxed crystal held. 18 runs were made, in cells of up to 36 atoms. The k-meshes have 24 to 48 points.", "The Curie–Weiss temperature is much rougher than an ordering temperature, and can have the wrong sign where couplings compete.", "A coupling's neighbours are the number of such pairs that an atom of its first site has, on average.", "With the same couplings, quantum spins S would have mean-field and Curie–Weiss temperatures (S + 1)/S times as large as these classical ones.", "With a U the couplings and magnons may still be too strong. Classical spins order too low, which can hide that in the temperature.", "The remaining notes are on the crystal's structure and ground state.", "In our tests on oxides of divalent Mn or Ni, the gap in r²SCAN with a U was mostly too narrow, by up to 1.8 eV.", "r²SCAN+U+rVV10 can choose the wrong magnetic order, or give one to a crystal that really has none."], "caution": "Some of these results are doubtful; see the notes after them.", "values": {"neel_temperature_K": null, "mean_field_temperature_K": null, "curie_weiss_temperature_K": -14, "model_keeps_the_order": null, "magnon_bandwidth_meV": null, "mean_spins_with_what_they_induce_μB": {"Mn": 5.0}, "chief_couplings": [{"pair": "Mn–Mn", "distance_Å": 3.67, "neighbours": 2, "spins": "opposed", "J_meV": -0.79}, {"pair": "Mn–Mn", "distance_Å": 6.47, "neighbours": 4, "spins": "opposed", "J_meV": -0.33}, {"pair": "Mn–Mn", "distance_Å": 6.98, "neighbours": 4, "spins": "opposed", "J_meV": -0.05}, {"pair": "Mn–Mn", "distance_Å": 7.23, "neighbours": 2, "spins": "parallel", "J_meV": -0.11}, {"pair": "Mn–Mn", "distance_Å": 7.33, "neighbours": 2, "spins": "parallel", "J_meV": -0.21}]}, "measured": ["The measured magnetic order is antiferromagnetic, with antiferromagnetic coupling along the chains of Mn, by nuclear magnetic resonance, at low temperature (Spence and Rao, The Journal of Chemical Physics, 1970).", "The measured Néel temperature is 6.8 K, by nuclear magnetic resonance (Spence and Rao, The Journal of Chemical Physics, 1970).", "A real order can be non-collinear, or repeat over a longer distance than any of the few arrangements that are calculated.", "Measured: Curie-Weiss temperature -7.5 K (monoclinic)."], "structure": {"cell": {"a": 7.232, "b": 8.659, "c": 3.666, "beta": 97.5}, "sites": [["Mn", "2a", 0, 0, 0], ["O", "4g", 0, 0.2457, 0], ["H", "8j", 0.0825, 0.3126, 0.1608], ["Cl", "4i", 0.2478, 0, 0.5517]], "relaxed_in": "r²SCAN+U+rVV10 (U = 1.7 eV on Mn)", "starting_structure": "a measured one from the Crystallography Open Database"}, "ground_state": {"method": "r²SCAN+U+rVV10", "program": "dft", "energy_above_hull_meV_per_atom": 0, "magnetic_order": "antiferromagnetic"}, "notes_on_the_results": {"notes": ["They are fitted to E = −Σ J e·e over pairs of unit vectors, so a positive J favours parallel spins. There are 6 couplings, out to 7.3 Å, which take in those of longer bonds. Of the couplings, 1 is too small to tell from none, and taken as none. The fit misses the energies by 0.07 meV per spin, where those energies span 3.1 meV per spin. So large a misfit could hide weak couplings that matter, so the results are rough.", "All of one atom's couplings add up to: Mn +2.43 meV. In such a sum each counts as positive where it favours this order. In the model, parallel spins lie 3.1 meV per spin above this order, with the structure held.", "Cooled in UppASD, the model ends in a spiral or canted state, 0.02 meV per spin below this order. That gain is 1.5% of the cooled state's energy. In that state the Mn–Mn pairs at 7.23 Å that are parallel in this order have a mean cosine of 0.00, and the Mn–Mn pairs at 7.33 Å that are parallel in this order have a mean cosine of +0.50. The gain is under twice what the fit misses its own energies by, so it doesn't show which state is really lower.", "In a classical Monte Carlo (UppASD) the cooled state orders at 5.3 K, against 9.5 K in mean field. Since that state isn't the collinear order that was calculated, neither of its temperatures is given as a value."]}, "run_times": {"this_property": ["r²SCAN+U+rVV10 single point, 18 runs (spin-polarised): from 6 s (18 atoms, 45 k-points) to 13 s (36 atoms, 24 k-points) on 16 vCPUs (AMD EPYC), summing to 2.7 min.", "UppASD, classical Heisenberg Monte Carlo temperature scan with the model's ground state (2 spins and 14 couplings per cell, supercells of some thousands of spins): 22 s on 16 vCPUs (Intel Xeon).", "Together these used 49 vCPU-minutes."]}}